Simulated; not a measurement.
{"conductor": "Cu (fcc)", "boundary": "Σ9 (111)/(-1-15)[1-10] asymmetric tilt boundary", "disorientation_deg": 38.9, "guest": "Al", "series": ["The resistance that guests add to the Σ9 (111)/(-1-15)[1-10] asymmetric tilt boundary of Cu (fcc)", "The resistance that Al adds to conductors' grain boundaries"], "method": "Landauer transmission at zero bias between two semi-infinite perfect crystals, from plane-wave PAW DFT in our DFT code, in r²SCAN, PBEsol and LAK (the meta-GGA of Lebeda, Aschebrock and Kümmel), all on one structure. The junction's potential comes from a slab of 474 atoms, with about 15 Å or more of each crystal, k-points that span 38 Å or more, a Gaussian smearing of 0.1 eV and no search for lower electronic states. Each crystal's potential comes from a bulk run of its own. The plane waves fade out smoothly around 450 eV in r²SCAN, 360 eV in PBEsol and 570 eV in LAK. The conductance per area, G, is averaged over the electrons' energies at 300 K, with the atoms at rest, and is summed over 412 inequivalent k-points in r²SCAN, which the program refined. With G₁ and G₂ the perfect crystals' ballistic conductances, the specific resistance is 1/G − (1/G₁ + 1/G₂)/2, a formula that takes the arriving electrons' directions to be randomised. 1 fΩ m² is 10⁻¹⁵ Ω m². Those sizes and methods are of the cell with 1.0 guests per nm². The clean boundary has the same cutoffs, in its own repeat.", "structure_found_by": "The clean boundary is flat, ordered and at 0 K. 11,649 trials on interatomic potentials, ranked by the learned potential PET-MAD, proposed its forms. r²SCAN relaxed the best in a periodic bicrystal, whose boundaries are about 13 Å apart, and this is the lowest that ended soundly, or the simplest that ties with it. It was then set between two perfect crystals at r²SCAN's lattice, which were held at the offset of that bicrystal's grains, and r²SCAN relaxed the 25 Å between them again, in a slab with about 7 Å or more of each. At 1.0 guests per nm², a learned potential proposed the guest's sites, r²SCAN relaxed 7 of them, and the lowest sound one was taken. Each denser cell starts from that site in a smaller repeat, with no new search, so it needn't be the lowest form at its coverage, and whether it would form wasn't calculated. Every cell was relaxed as a bicrystal with guests at one of its two boundaries, whose grains could part and slide, and then between perfect crystals as the clean one was. The guests are an ordered array, and not a random one. The dilute guest had no moment over 0.1 μB, so no cell has spin.", "tests": "On 15 ordered grain boundaries in 11 conductors, 25 Å of each crystal in the slab changed the resistance by at most 0.5%. Relaxing a region about 10 Å thicker around each of those boundaries changed its resistance by at most 2%. As a second code, SIESTA with TBtrans repeated 200 of our smaller ordered boundaries in PBEsol, on the same structures and by the same formula. Of those, 95 had a guest, and 183 were drawn at random. It gave no result on 2 more. Our DFT code's whole resistance differed from SIESTA's by a median 1.3%, and by at most 20%. In seven null tests, in which the guest was the host's own atom in a shaken supercell, the resistance came within 1.5% of the clean boundary's, and our margin for a real change is twice that. Without the refined run, what the guests add in the main method moved by a median 0.2% of the clean boundary's resistance, and by at most 3%, in 51 cells of 19 cases. A null test at copper's coherent twin was then 3.6% off, so without that run the margin is 7% at a boundary that reflects under a tenth.", "lab_check": "We found no usable measurement of what a known amount of an impurity adds to a boundary's resistance. On elemental metals' clean boundaries this method missed its lab check, as in earlier studies, since real polycrystals resisted up to several times as much.", "doubts": ["Some of these results are doubtful; see the notes after them."], "the_dilute_site": {"about": "In r²SCAN, PBEsol and RPBE, on r²SCAN's structures, scaled to each method's lattice, at a fixed length and at 0 K. A negative energy favours the boundary over the guest's lowest site in the bulk. In 20 tests, twice the area moved such an energy by about 0.04 eV on average (3 to 6% of the mean size), and by 0.2 eV at most. The lab check above isn't of these energies.", "sort": "in place of Cu", "distance_from_the_boundary's_plane_A": 1.1, "segregation_energy_eV": {"r²SCAN": -0.16, "PBEsol": -0.18, "RPBE": -0.09}}, "by_coverage": [{"guests_per_nm2": 1.0, "guests'_spacing_along_their_rows_and_between_those_A": [7.6, 13.2], "doubts": ["Some of these results are doubtful; see the notes after them."], "results": {"r²SCAN": {"specific_resistance_fOhm_m2": 0.145, "conductance_per_fOhm_m2": 0.9653, "perfect_crystal's_ballistic_conductance_per_fOhm_m2": {"lower grain": 1.12, "upper grain": 1.13}, "percent_of_channels_reflected": {"lower grain": 13.6, "upper grain": 14.5}, "percent_that_must_reflect_for_want_of_a_channel_at_the_same_wavevector_of_this_cell": {"lower grain": 4.0, "upper grain": 5.0}, "program's_estimate_of_the_k_sum's_error_in_the_conductance_percent": 0.3}, "PBEsol": {"specific_resistance_fOhm_m2": 0.145, "conductance_per_fOhm_m2": 0.9663, "perfect_crystal's_ballistic_conductance_per_fOhm_m2": {"lower grain": 1.11, "upper grain": 1.13}, "percent_of_channels_reflected": {"lower grain": 13.3, "upper grain": 14.7}, "percent_that_must_reflect_for_want_of_a_channel_at_the_same_wavevector_of_this_cell": {"lower grain": 4.0, "upper grain": 5.0}, "program's_estimate_of_the_k_sum's_error_in_the_conductance_percent": 0.3}, "LAK": {"specific_resistance_fOhm_m2": 0.15, "conductance_per_fOhm_m2": 0.9593, "perfect_crystal's_ballistic_conductance_per_fOhm_m2": {"lower grain": 1.12, "upper grain": 1.13}, "percent_of_channels_reflected": {"lower grain": 14.0, "upper grain": 14.8}, "percent_that_must_reflect_for_want_of_a_channel_at_the_same_wavevector_of_this_cell": {"lower grain": 4.0, "upper grain": 5.0}, "program's_estimate_of_the_k_sum's_error_in_the_conductance_percent": 0.3}}, "clean_boundary's_specific_resistance_fOhm_m2": {"r²SCAN": 0.143, "PBEsol": 0.144, "LAK": 0.146}, "added_resistance_fOhm_m2": {"r²SCAN": 0.003, "PBEsol": 0.001, "LAK": 0.005}, "added_as_percent_of_the_clean": {"r²SCAN": 2, "PBEsol": 1, "LAK": 3}, "agreement": "The change is within our margin of 3% in some of the methods.", "in_r²SCAN": {"guest's_neighbours_within_1.25_times_its_shortest_bonds_A": {"Cu": [2.54, 2.54, 2.54, 2.54, 2.6, 2.6, 2.63, 2.63, 2.77, 2.77, 2.81, 2.81, 2.92]}, "widening_over_the_clean_boundary_A": 0.03, "grains'_slide_from_the_start_A": 0.01, "largest_change_in_a_distance_under_3.5_A_from_the_start_A": 0.1, "guest's_Bader_charge_e": 1.51}, "notes_on_the_results": {"doubts": ["In r²SCAN and PBEsol and LAK this cell or the clean one lacks the second, refined self-consistent run, so their difference is less sure."]}}, {"guests_per_nm2": 3.01, "no_result": "In the relaxation a grain distorted to its middle."}], "the_boundary": {"about": "In r²SCAN, for the clean boundary in the periodic bicrystal. A bond joins atoms within 3.05 Å. An atom is disturbed if its neighbours lie, as a root mean square, over a tenth of the shortest bond from their places in either grain. The grains are distorted even in their middles, so the bicrystal's two boundaries interact. ", "lattice_constants_A": [3.576, 3.576, 3.576], "energy_J_m2": 0.731, "excess_volume_A3_per_A2": 0.14, "repeat's_area_A2": 33.2, "the_boundary's_plane_is": "no mirror or glide plane", "disturbed_atoms_per_nm2": 48.2, "net_bonds_missing_per_nm2": 6.0, "shortest_distances_A": {"bicrystal": {"Cu–Cu": 2.4}, "bulk": {"Cu–Cu": 2.53}}}, "structure_at_1.0_guests_per_nm2": {"guest's_place_among_the_atoms_between_counted_from_0": 107, "repeat_in_the_plane_A": [[7.5851, 0.0, 0.0], [0.0, 13.1378, 0.0]], "lower_crystal": {"fills_the_heights_below_A": -0.328, "vectors_A": [[-2.5284, 0.0, 0.0], [1.2642, -2.1896, 0.0], [1.2642, -0.7299, 2.0644]], "atoms_A": [["Cu", 3.17, 8.38, 6.898]]}, "atoms_between_A": [["Cu", 6.962, 10.572, 0.698], ["Cu", 0.641, 8.379, 0.699], ["Cu", 1.905, 6.188, 0.707], ["Cu", 3.17, 4.002, 0.707], ["Cu", 4.434, 1.816, 0.701], ["Cu", 5.698, 12.763, 0.697], ["Cu", 4.434, 10.571, 0.698], ["Cu", 5.698, 8.38, 0.699], ["Cu", 6.962, 6.188, 0.707], ["Cu", 0.641, 4.002, 0.707], ["Cu", 1.906, 1.816, 0.701], ["Cu", 3.17, 12.763, 0.697], ["Cu", 1.906, 10.572, 0.698], ["Cu", 3.17, 8.38, 0.699], ["Cu", 4.434, 6.188, 0.707], ["Cu", 5.698, 4.002, 0.707], ["Cu", 6.962, 1.816, 0.701], ["Cu", 0.641, 12.763, 0.696], ["Cu", 0.641, 9.847, 2.757], ["Cu", 1.905, 7.655, 2.763], ["Cu", 3.17, 5.462, 2.779], ["Cu", 4.434, 3.28, 2.779], ["Cu", 5.698, 1.096, 2.759], ["Cu", 6.962, 12.041, 2.755], ["Cu", 5.698, 9.848, 2.758], ["Cu", 6.962, 7.655, 2.763], ["Cu", 0.641, 5.462, 2.779], ["Cu", 1.905, 3.28, 2.779], ["Cu", 3.17, 1.096, 2.759], ["Cu", 4.434, 12.041, 2.756], ["Cu", 3.17, 9.848, 2.758], ["Cu", 4.434, 7.655, 2.763], ["Cu", 5.698, 5.462, 2.779], ["Cu", 6.962, 3.28, 2.779], ["Cu", 0.641, 1.096, 2.758], ["Cu", 1.905, 12.041, 2.755], ["Cu", 1.905, 9.12, 4.818], ["Cu", 3.17, 6.928, 4.825], ["Cu", 4.434, 4.734, 4.86], ["Cu", 5.698, 2.555, 4.847], ["Cu", 6.962, 0.375, 4.81], ["Cu", 0.641, 11.312, 4.811], ["Cu", 6.963, 9.12, 4.818], ["Cu", 0.641, 6.928, 4.826], ["Cu", 1.906, 4.734, 4.861], ["Cu", 3.169, 2.555, 4.847], ["Cu", 4.434, 0.375, 4.81], ["Cu", 5.698, 11.313, 4.813], ["Cu", 4.434, 9.121, 4.818], ["Cu", 5.698, 6.928, 4.825], ["Cu", 6.962, 4.734, 4.861], ["Cu", 0.641, 2.555, 4.846], ["Cu", 1.905, 0.375, 4.81], ["Cu", 3.17, 11.313, 4.813], ["Cu", 3.17, 8.398, 6.878], ["Cu", 0.641, 8.397, 6.879], ["Cu", 5.698, 8.398, 6.878], ["Cu", 1.905, 10.581, 6.875], ["Cu", 4.434, 10.582, 6.876], ["Cu", 6.963, 10.581, 6.875], ["Cu", 4.434, 6.209, 6.89], ["Cu", 1.906, 6.208, 6.891], ["Cu", 6.962, 6.208, 6.891], ["Cu", 0.641, 12.79, 6.844], ["Cu", 3.17, 12.793, 6.846], ["Cu", 5.698, 12.793, 6.846], ["Cu", 1.906, 1.836, 6.913], ["Cu", 6.962, 1.836, 6.913], ["Cu", 4.434, 1.838, 6.913], ["Cu", 0.641, 4.001, 6.949], ["Cu", 3.171, 4.002, 6.95], ["Cu", 5.697, 4.002, 6.95], ["Cu", 1.906, 12.074, 8.862], ["Cu", 6.962, 12.074, 8.862], ["Cu", 4.434, 12.076, 8.863], ["Cu", 4.434, 7.7, 8.94], ["Cu", 1.907, 7.698, 8.94], ["Cu", 6.961, 7.698, 8.94], ["Cu", 0.641, 5.495, 8.938], ["Cu", 3.173, 5.491, 8.94], ["Cu", 5.695, 5.491, 8.94], ["Cu", 0.642, 9.844, 8.959], ["Cu", 3.17, 9.846, 8.958], ["Cu", 5.699, 9.846, 8.958], ["Cu", 0.641, 1.116, 8.955], ["Cu", 3.173, 1.12, 8.959], ["Cu", 5.695, 1.12, 8.959], ["Cu", 1.909, 3.253, 9.071], ["Cu", 6.959, 3.253, 9.071], ["Cu", 4.434, 3.252, 9.08], ["Cu", 0.642, 11.38, 10.855], ["Cu", 3.172, 11.378, 10.856], ["Cu", 5.697, 11.378, 10.856], ["Cu", 0.642, 7.046, 10.963], ["Cu", 3.17, 7.041, 10.963], ["Cu", 5.698, 7.041, 10.963], ["Cu", 1.912, 4.771, 10.963], ["Cu", 6.956, 4.771, 10.963], ["Cu", 4.434, 4.759, 10.969], ["Cu", 1.912, 0.412, 10.97], ["Cu", 6.956, 0.412, 10.97], ["Cu", 4.434, 0.417, 10.972], ["Cu", 4.434, 9.267, 11.171], ["Cu", 1.906, 9.271, 11.173], ["Cu", 6.962, 9.271, 11.174], ["Cu", 3.177, 2.611, 11.451], ["Cu", 5.691, 2.611, 11.451], ["Al", 0.642, 2.623, 11.457], ["Cu", 0.642, 5.514, 12.886], ["Cu", 3.173, 5.516, 12.888], ["Cu", 5.695, 5.516, 12.888], ["Cu", 4.434, 11.828, 12.854], ["Cu", 1.906, 11.822, 12.855], ["Cu", 6.962, 11.822, 12.855], ["Cu", 1.906, 7.709, 13.045], ["Cu", 6.962, 7.709, 13.045], ["Cu", 4.434, 7.713, 13.047], ["Cu", 4.434, 1.187, 13.248], ["Cu", 1.912, 1.182, 13.254], ["Cu", 6.957, 1.182, 13.254], ["Cu", 0.642, 9.842, 13.639], ["Cu", 3.171, 9.846, 13.643], ["Cu", 5.698, 9.846, 13.643], ["Cu", 4.434, 3.576, 13.764], ["Cu", 1.91, 3.578, 13.774], ["Cu", 6.959, 3.578, 13.774], ["Cu", 0.642, 12.67, 14.727], ["Cu", 3.171, 12.671, 14.728], ["Cu", 5.697, 12.671, 14.728], ["Cu", 1.905, 6.04, 14.866], ["Cu", 6.963, 6.04, 14.866], ["Cu", 4.434, 6.041, 14.868], ["Cu", 0.642, 1.937, 15.305], ["Cu", 3.172, 1.937, 15.305], ["Cu", 5.696, 1.937, 15.305], ["Cu", 1.906, 8.453, 15.364], ["Cu", 6.963, 8.453, 15.364], ["Cu", 4.434, 8.454, 15.366], ["Cu", 1.906, 10.857, 15.843], ["Cu", 6.963, 10.858, 15.843], ["Cu", 4.434, 10.858, 15.845], ["Cu", 3.171, 4.276, 15.993], ["Cu", 5.698, 4.276, 15.993], ["Cu", 0.641, 4.277, 15.994], ["Cu", 1.906, 0.222, 16.725], ["Cu", 6.962, 0.222, 16.725], ["Cu", 4.434, 0.222, 16.726], ["Cu", 0.641, 6.798, 16.817], ["Cu", 3.169, 6.797, 16.817], ["Cu", 5.699, 6.797, 16.817], ["Cu", 0.641, 9.236, 17.389], ["Cu", 3.169, 9.235, 17.39], ["Cu", 5.699, 9.235, 17.39], ["Cu", 1.906, 2.624, 17.402], ["Cu", 6.962, 2.624, 17.402], ["Cu", 4.434, 2.624, 17.403], ["Cu", 0.641, 11.625, 18.0], ["Cu", 3.17, 11.625, 18.001], ["Cu", 5.698, 11.625, 18.001], ["Cu", 1.906, 5.051, 18.074], ["Cu", 6.962, 5.051, 18.074], ["Cu", 4.434, 5.051, 18.074], ["Cu", 1.905, 7.534, 18.814], ["Cu", 3.17, 0.929, 18.774], ["Cu", 4.434, 7.534, 18.814], ["Cu", 5.698, 0.929, 18.774], ["Cu", 6.963, 7.534, 18.814], ["Cu", 0.641, 0.929, 18.773], ["Cu", 1.905, 9.959, 19.453], ["Cu", 3.17, 3.367, 19.461], ["Cu", 4.434, 9.959, 19.452], ["Cu", 5.698, 3.367, 19.461], ["Cu", 6.962, 9.959, 19.453], ["Cu", 0.641, 3.367, 19.46], ["Cu", 1.905, 12.365, 20.112], ["Cu", 3.17, 5.807, 20.138], ["Cu", 4.434, 12.365, 20.112], ["Cu", 5.698, 5.807, 20.138], ["Cu", 6.963, 12.365, 20.112], ["Cu", 0.641, 5.807, 20.138], ["Cu", 1.905, 1.668, 20.827], ["Cu", 3.17, 8.257, 20.848], ["Cu", 4.434, 1.668, 20.827], ["Cu", 5.698, 8.257, 20.848], ["Cu", 6.963, 1.668, 20.827], ["Cu", 0.641, 8.258, 20.848], ["Cu", 1.906, 4.108, 21.515], ["Cu", 3.17, 10.684, 21.516], ["Cu", 4.434, 4.108, 21.515], ["Cu", 5.698, 10.684, 21.516], ["Cu", 6.962, 4.108, 21.515], ["Cu", 0.641, 10.684, 21.516], ["Cu", 1.905, 6.545, 22.202], ["Cu", 3.17, -0.029, 22.191], ["Cu", 4.434, 6.545, 22.202], ["Cu", 5.698, -0.029, 22.191], ["Cu", 6.962, 6.545, 22.202], ["Cu", 0.641, -0.029, 22.191], ["Cu", 1.906, 8.983, 22.897], ["Cu", 3.17, 2.408, 22.887], ["Cu", 4.434, 8.983, 22.897], ["Cu", 5.698, 2.408, 22.887], ["Cu", 6.962, 8.983, 22.897], ["Cu", 0.641, 2.408, 22.887], ["Cu", 1.906, 11.418, 23.575], ["Cu", 3.17, 4.846, 23.573], ["Cu", 4.434, 11.418, 23.575], ["Cu", 5.698, 4.846, 23.573], ["Cu", 6.962, 11.418, 23.575], ["Cu", 0.641, 4.845, 23.573], ["Cu", 1.906, 0.711, 24.261], ["Cu", 3.17, 7.28, 24.266], ["Cu", 4.434, 0.711, 24.261], ["Cu", 5.698, 7.28, 24.266], ["Cu", 6.962, 0.711, 24.261], ["Cu", 0.641, 7.28, 24.266]], "upper_crystal": {"fills_the_heights_above_A": 24.604, "vectors_A": [[2.5284, 0.0, 0.0], [1.2642, 6.5689, 0.0], [0.0, 2.4329, 0.6881]], "atoms_A": [["Cu", 1.906, 5.094, 18.067]]}}, "notes_on_the_results": {"doubts": ["A lower candidate was set aside, since its grains had distorted to their middles or its relaxation hadn't ended."]}, "run_times": ["r²SCAN relaxation between two leads, in our DFT code (110 atoms): 19 s on one H200.", "r²SCAN relaxation of a bicrystal and its third vector, in our DFT code (216 atoms): 21 s on one H100.", "r²SCAN relaxation of a bicrystal and its third vector, in our DFT code (216 atoms): 43 s on 32 vCPUs (AMD EPYC).", "r²SCAN relaxation between two leads, in our DFT code (330 atoms): 43 s on one H100.", "r²SCAN transmission in our DFT code, 2 runs (158 to 474 atoms): 115 to 793 s each on one H100.", "PBEsol transmission in our DFT code, 2 runs (158 to 474 atoms): 118 to 749 s each on one H100.", "LAK transmission in our DFT code, 2 runs (158 to 474 atoms): 155 to 1,430 s each on one H100.", "r²SCAN relaxation of a bicrystal and its third vector, in our DFT code, 2 runs (72 atoms): 71 to 182 s each on 16 vCPUs (AMD EPYC, Intel Xeon)."]}